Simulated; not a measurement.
{"formula": "Sr3MgTa2O9", "space_group": "P-3m1", "property": "Bader charges", "method": {"name": "r²SCAN, with Bader's analysis of the density", "program": "our DFT code", "known_error": "In our tests on over 100 crystals, our DFT code's and VASP's mean charges of an element differed by 0.01 e in the median, and by about 0.3 e at most, in perchlorates, where our DFT code's match a calculation with all the electrons."}, "notes": ["A Bader charge is not an oxidation state: in a salt it's usually smaller, and in an alloy it also counts how the atoms share the space.", "Our own script averages the atoms' charges, and gives any maximum of the density on a bond between two like atoms of a non-metal or metalloid to those atoms.", "The values leave out spin–orbit coupling.", "The remaining notes are on the crystal's structure and ground state.", "In a wide-gap oxide of Ti, V, Nb, Ta, Mo or W, the gap in r²SCAN is typically 0 to 15% below the measured edge of absorption, by our tests."], "values": {"mean_charges_e": {"Sr": 1.64, "Mg": 1.76, "Ta": 2.97, "O": -1.4}, "mean_basin_volumes_Å3": {"Sr": 16.3, "Mg": 4.4, "Ta": 8.7, "O": 13.5}}, "structure": {"cell": {"a": 5.656, "c": 6.954}, "sites": [["Sr", "1a", 0, 0, 0], ["Sr", "2d", "1/3", "2/3", 0.3373], ["Mg", "1b", 0, 0, 0.5], ["Ta", "2d", "1/3", "2/3", 0.8208], ["O", "3e", 0.5, 0, 0], ["O", "6i", 0.1692, 0.8308, 0.6721]], "relaxed_in": "r²SCAN", "starting_structure": "a calculated one from the Materials Project"}, "ground_state": {"method": "r²SCAN", "program": "our DFT code", "energy_above_hull_meV_per_atom": 0, "magnetic_order": "none"}, "run_times": {"this_property": ["Our DFT code, r²SCAN single point with Bader charges (15 atoms, 243 k-points): 7 s on 4 vCPUs (AMD EPYC)."]}}